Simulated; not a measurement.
{"material": "KTaO₃/BiSc₀.₅Lu₀.₅O₃ on KTaO₃(001)", "family": "junctions of perovskite oxides", "design": {"substrate": "KTaO3", "face": "001", "first": "KTaO3", "second": "BiSc0.5Lu0.5O3"}, "junction": "KTaO₃/BiSc₀.₅Lu₀.₅O₃ on KTaO₃(001)", "structure": "perovskite", "substrate": "KTaO₃", "face": "(001)", "method": {"program": "dft", "version": "0.2.0 for most permittivities and relaxations of superlattices", "settings": "PAW at 520 eV. Each layer is relaxed in r²SCAN as a strained bulk crystal. Its band edges are those of a dielectric-dependent hybrid, which is PBE0 with its share of exact exchange set once to the inverse of the layer's electronic permittivity in r²SCAN. r²SCAN adds the shifts from a finer k-mesh and from spin–orbit coupling. The potentials at the atoms of an r²SCAN superlattice line up the two layers, whose middles are held while the interfaces relax, and the barriers are the mean of its two interfaces'."}, "check_against_measurements": {"summary": "The barrier for holes was compared with five measured junctions (Schafranek et al., 2011; Treske et al., 2015; Baniecki et al., 2017; Kim et al., 2019; Hoffmann et al., 2026), which are too few for a verdict. Two of the five are photoemission values that their authors think 0.3 and 0.4 eV too small, and two more junctions were left out since laboratories disagree. Its mean error was 0.58 eV in a value, more than the measured values' mean size of 0.34 eV, and 0.43 eV in a change between two junctions, which beats predicting no change (0.73 eV) only through one of the five. Two barriers calculated as 1.1 eV were measured as 0.16 and 0.30 eV, and one calculated as −0.54 eV as 0.15 eV. HSE06, which hadn't been chosen beforehand, did better on the same five, with 0.37 eV in a value and 0.16 eV in a change. The barrier for electrons did worse than predicting no change, with a mean error of 1.2 eV on six junctions, whose values were derived from valence offsets and gaps, or from tunnelling fits that their authors call underestimates (Kim et al., 2017 and 2019; Cho et al., 2021). Alloys and the gaps are unchecked.", "properties": {"barrier for holes": {"bar": "missed, with too few cases, an error in a change of 0.43 eV, against a bar of 0.35 and 0.73 for predicting no change, and an error in a value of 0.58 eV, against a bar of 0.17", "least_change_taken_as_resolved": "0.75 eV"}}, "failed": {"barrier for electrons": "an error in a change of 0.83 eV, against a bar of 0.13 and 0.27 for predicting no change"}}, "warnings": "An alloy is one small ordered cell, the interfaces are undoped, and the atoms don't vibrate. Whether a layer could be grown, or would relax its strain, separate or take another structure, is untested. Each bulk layer keeps a centre of inversion, so a ferroelectric is calculated unpolarised. The superlattice's free planes can polarise. In five junctions with a titanate, barring their moves in the plane changed the r²SCAN line-up by up to 0.05 eV. Relaxed in the DFT code's r²SCAN, eleven alloys' lattice constants lay from 0.1% below to 0.8% above the interpolated ones, so an alloy's strains can be out by that much. Two B cations in equal amounts are in rock-salt order, whose gap may be far from a random alloy's. The layers share an AO plane at one interface and a BO₂ plane at the other, and the barriers are the mean of the two. Those planes leave no charge even where the cations' valences differ, so any electron gas is left out.", "definitions": "The barrier for electrons is the second layer's conduction edge less the first's, and that for holes is the first's valence edge less the second's. Of the four methods, the last is the result, and the only one that the check against measurements speaks of. The substrate only sets the lattice in the plane. Strain is positive under tension, against a lattice that in an alloy is interpolated linearly between calculated ones.", "barriers_from_the_first_layer_into_the_second_eV": {"r²SCAN": {"electrons": 1.419, "holes": -0.746}, "HSE06": {"electrons": 1.35, "holes": -0.97}, "dielectric-dependent hybrid": {"electrons": 1.255, "holes": -1.054}, "that hybrid with spin–orbit coupling": {"electrons": 0.887, "holes": -1.045}}, "calculated_alignment": "staggered (type II)", "layers": [{"material": "KTaO₃", "is_an_ordered_model_of_an_alloy": false, "strains_along_the_cell_vectors_in_the_plane_percent": [0.0, 0.0], "principal_strains_in_the_plane_percent": [0.0, 0.0], "strain_along_the_growth_percent": -0.0, "mean_bonds_A": {"Ta–O": 1.995}, "mean_B_O_B_angles_degrees": {"in the plane": 180.0, "across the plane": 180.0}, "electronic_permittivity_r2scan": 4.91, "share_of_exact_exchange": 0.204, "orbitals_of_the_edges_r2scan": {"valence": {"O 2p": 1.0}, "conduction": {"Ta 5d": 1.0}}, "gap_eV": {"r²SCAN": 2.626, "HSE06": 3.579, "dielectric-dependent hybrid": 3.922, "that hybrid with spin–orbit coupling": 3.775}, "structure_before_relaxing_A": {"symbols": ["O", "O", "O", "O", "O", "O", "O", "O", "O", "O", "O", "O", "Ta", "Ta", "Ta", "Ta", "K", "K", "K", "K"], "cell": [[5.643, 0.0, 0.0], [0.0, 5.643, 0.0], [0.0, 0.0, 7.98]], "positions": [[1.269675, 1.551825, -0.19951], [4.091175, 1.269675, 0.19951], [1.551825, 4.373325, -0.19951], [4.373325, 4.091175, 0.19951], [0.282136, 0.0, 1.995], [2.539364, 2.8215, 1.995], [1.269675, 1.551825, 4.18951], [4.091175, 1.269675, 3.79049], [1.551825, 4.373325, 4.18951], [4.373325, 4.091175, 3.79049], [-0.282136, 0.0, 5.985], [3.103636, 2.8215, 5.985], [0.0, 0.0, 0.0], [2.8215, 2.8215, 0.0], [0.0, 0.0, 3.99], [2.8215, 2.8215, 3.99], [2.8215, 0.0, 1.995], [0.0, 2.8215, 1.995], [2.8215, 0.0, 5.985], [0.0, 2.8215, 5.985]]}, "structure_after_relaxing_A": {"symbols": ["O", "O", "O", "O", "O", "O", "O", "O", "O", "O", "O", "O", "Ta", "Ta", "Ta", "Ta", "K", "K", "K", "K"], "cell": [[5.643, 0.0, 0.0], [0.0, 5.643, 0.0], [0.0, 0.0, 7.979833]], "positions": [[1.410542, 1.410984, 7.979311], [4.232042, 1.410516, 0.000522], [1.410958, 4.232484, 7.979311], [4.232458, 4.232016, 0.000522], [0.000791, -5.2e-05, 1.994958], [2.820709, 2.821448, 1.994958], [1.410542, 1.410984, 3.990439], [4.232042, 1.410516, 3.989395], [1.410958, 4.232484, 3.990439], [4.232458, 4.232016, 3.989395], [5.642209, 5.2e-05, 5.984875], [2.822291, 2.821552, 5.984875], [0.0, -0.0, 0.0], [2.8215, 2.8215, 0.0], [0.0, -0.0, 3.989917], [2.8215, 2.8215, 3.989917], [2.821659, -0.000217, 1.994958], [-0.000159, 2.821283, 1.994958], [2.821341, 0.000217, 5.984875], [0.000159, 2.821717, 5.984875]]}}, {"material": "BiSc₀.₅Lu₀.₅O₃", "is_an_ordered_model_of_an_alloy": true, "strains_along_the_cell_vectors_in_the_plane_percent": [-2.56, -2.56], "principal_strains_in_the_plane_percent": [-2.56, -2.56], "strain_along_the_growth_percent": 2.28, "mean_bonds_A": {"Sc–O": 2.11, "Lu–O": 2.201}, "mean_B_O_B_angles_degrees": {"in the plane": 139.3, "across the plane": 142.4}, "electronic_permittivity_r2scan": 5.77, "share_of_exact_exchange": 0.173, "orbitals_of_the_edges_r2scan": {"valence": {"O 2p": 0.777, "Lu 4f": 0.029, "Bi 6s": 0.184, "Bi 6p": 0.007}, "conduction": {"O 2s": 0.142, "O 2p": 0.129, "Sc 3d": 0.109, "Lu 6s": 0.014, "Lu 5d": 0.079, "Bi 6p": 0.517}}, "gap_eV": {"r²SCAN": 3.299, "HSE06": 3.959, "dielectric-dependent hybrid": 4.123, "that hybrid with spin–orbit coupling": 3.617}, "structure_before_relaxing_A": {"symbols": ["O", "O", "O", "O", "O", "O", "O", "O", "O", "O", "O", "O", "Sc", "Lu", "Lu", "Sc", "Bi", "Bi", "Bi", "Bi"], "cell": [[5.643, 0.0, 0.0], [0.0, 5.643, 0.0], [0.0, 0.0, 8.317197]], "positions": [[1.269675, 1.551825, -0.207948], [4.091175, 1.269675, 0.207948], [1.551825, 4.373325, -0.207948], [4.373325, 4.091175, 0.207948], [0.282126, 0.0, 2.079299], [2.539374, 2.8215, 2.079299], [1.269675, 1.551825, 4.366546], [4.091175, 1.269675, 3.95065], [1.551825, 4.373325, 4.366546], [4.373325, 4.091175, 3.95065], [-0.282126, 0.0, 6.237898], [3.103626, 2.8215, 6.237898], [0.0, 0.0, 0.0], [2.8215, 2.8215, 0.0], [0.0, 0.0, 4.158598], [2.8215, 2.8215, 4.158598], [2.8215, 0.0, 2.079299], [0.0, 2.8215, 2.079299], [2.8215, 0.0, 6.237898], [0.0, 2.8215, 6.237898]]}, "structure_after_relaxing_A": {"symbols": ["O", "O", "O", "O", "O", "O", "O", "O", "O", "O", "O", "O", "Sc", "Lu", "Lu", "Sc", "Bi", "Bi", "Bi", "Bi"], "cell": [[5.643, 0.0, 0.0], [0.0, 5.643, 0.0], [0.015766, 0.0, 8.375679]], "positions": [[0.987071, 1.75436, 7.886964], [3.900387, 1.026316, 0.537907], [1.758379, 4.616684, 7.837772], [4.671695, 3.88864, 0.488714], [0.693202, 0.180296, 2.051503], [2.136181, 3.001796, 2.136336], [1.08677, 1.795184, 4.725746], [3.800688, 1.06714, 3.699125], [1.858078, 4.57586, 4.676554], [4.571996, 3.847816, 3.649933], [4.965564, -0.180296, 6.324176], [3.522585, 2.641204, 6.239343], [-0.0, -0.0, -0.0], [2.8215, 2.8215, -0.0], [0.007883, -0.0, 4.187839], [2.829383, 2.8215, 4.187839], [2.888391, -0.208214, 2.1165], [-0.059008, 2.613286, 2.071339], [2.770375, 0.208214, 6.259178], [0.074774, 3.029714, 6.30434]]}}], "superlattice": {"thicknesses_A": {"BiSc₀.₅Lu₀.₅O₃": 23.0, "KTaO₃": 25.9}, "atoms_held": [1, 3, 6, 8, 11, 14, 17, 20, 23, 26, 29, 31, 34, 36, 39, 42, 45, 48, 51, 53, 56, 59, 63, 66, 70, 73, 76, 79, 82, 85, 89, 92, 95, 98, 102, 105, 108, 111, 115, 118], "structure_before_relaxing_A": {"symbols": ["O", "O", "O", "O", "O", "O", "O", "O", "O", "O", "O", "O", "O", "O", "O", "O", "O", "O", "O", "O", "O", "O", "O", "O", "O", "O", "O", "O", "O", "O", "O", "O", "O", "Sc", "Sc", "Sc", "Lu", "Lu", "Lu", "Lu", "Lu", "Sc", "Sc", "Sc", "Bi", "Bi", "Bi", "Bi", "Bi", "Bi", "Bi", "Bi", "Bi", "Bi", "Bi", "O", "O", "O", "O", "O", "O", "O", "O", "O", "O", "O", "O", "O", "O", "O", "O", "O", "O", "O", "O", "O", "O", "O", "O", "O", "O", "O", "O", "O", "O", "O", "O", "O", "O", "O", "O", "O", "O", "O", "Ta", "Ta", "Ta", "Ta", "Ta", "Ta", "Ta", "Ta", "Ta", "Ta", "Ta", "Ta", "Ta", "K", "K", "K", "K", "K", "K", "K", "K", "K", "K", "K", "K", "K"], "cell": [[5.643, 0.0, 0.0], [0.0, 5.643, 0.0], [0.043356, 0.0, 48.967574]], "positions": [[1.014661, 1.75436, 48.47886], [0.987071, 1.75436, 7.886964], [1.002837, 1.75436, 16.262643], [3.916153, 1.026316, 8.913586], [3.931919, 1.026316, 17.289265], [1.785969, 4.616684, 48.429668], [1.758379, 4.616684, 7.837772], [1.774145, 4.616684, 16.213451], [4.687461, 3.88864, 8.864393], [4.703227, 3.88864, 17.240072], [0.693202, 0.180296, 2.051503], [0.708968, 0.180296, 10.427182], [0.724734, 0.180296, 18.802861], [2.136181, 3.001796, 2.136336], [2.151947, 3.001796, 10.512015], [2.167713, 3.001796, 18.887694], [1.08677, 1.795184, 4.725746], [1.102536, 1.795184, 13.101425], [1.118302, 1.795184, 21.477104], [3.800688, 1.06714, 3.699125], [3.816454, 1.06714, 12.074804], [3.83222, 1.06714, 20.450483], [1.858078, 4.57586, 4.676554], [1.873844, 4.57586, 13.052233], [1.88961, 4.57586, 21.427912], [4.571996, 3.847816, 3.649933], [4.587762, 3.847816, 12.025612], [4.603528, 3.847816, 20.401291], [4.965564, 5.462704, 6.324176], [4.98133, 5.462704, 14.699855], [3.522585, 2.641204, 6.239343], [3.538351, 2.641204, 14.615022], [3.554117, 2.641204, 22.990701], [-0.0, -0.0, 0.0], [0.015766, -0.0, 8.375679], [0.031532, -0.0, 16.751358], [2.837266, 2.8215, 8.375679], [2.853032, 2.8215, 16.751358], [0.007883, -0.0, 4.187839], [0.023649, -0.0, 12.563518], [0.039415, -0.0, 20.939197], [2.829383, 2.8215, 4.187839], [2.845149, 2.8215, 12.563518], [2.860915, 2.8215, 20.939197], [2.888391, 5.434786, 2.1165], [2.904157, 5.434786, 10.492179], [2.919923, 5.434786, 18.867858], [5.583992, 2.613286, 2.071339], [5.599758, 2.613286, 10.447018], [5.615524, 2.613286, 18.822697], [2.770375, 0.208214, 6.259178], [2.786141, 0.208214, 14.634857], [0.074774, 3.029714, 6.30434], [0.09054, 3.029714, 14.680019], [0.106306, 3.029714, 23.055698], [1.453898, 1.410984, 25.027553], [1.453898, 1.410984, 33.007386], [1.453898, 1.410984, 40.987219], [4.275398, 1.410516, 25.028597], [4.275398, 1.410516, 33.00843], [4.275398, 1.410516, 40.988263], [4.232042, 1.410516, 0.000522], [1.454315, 4.232484, 25.027553], [1.454314, 4.232484, 33.007386], [1.454314, 4.232484, 40.987219], [4.275814, 4.232016, 25.028597], [4.275814, 4.232016, 33.00843], [4.275814, 4.232016, 40.988263], [4.232458, 4.232016, 0.000522], [0.044147, 5.642948, 27.023033], [0.044147, 5.642948, 35.002866], [0.044147, 5.642948, 42.982699], [2.864065, 2.821448, 27.023033], [2.864065, 2.821448, 35.002866], [2.864065, 2.821448, 42.982699], [1.453898, 1.410984, 29.018514], [1.453898, 1.410984, 36.998347], [1.453898, 1.410984, 44.97818], [4.275398, 1.410516, 29.01747], [4.275398, 1.410516, 36.997303], [4.275398, 1.410516, 44.977136], [1.454314, 4.232484, 29.018514], [1.454314, 4.232484, 36.998347], [1.454315, 4.232484, 44.97818], [4.275814, 4.232016, 29.01747], [4.275814, 4.232016, 36.997303], [4.275815, 4.232016, 44.977136], [0.042566, 5.2e-05, 23.033117], [0.042566, 5.2e-05, 31.01295], [0.042566, 5.2e-05, 38.992783], [0.042566, 5.2e-05, 46.972616], [2.865647, 2.821552, 31.01295], [2.865648, 2.821552, 38.992783], [2.865648, 2.821552, 46.972616], [0.043356, -0.0, 25.028075], [0.043356, -0.0, 33.007908], [0.043356, -0.0, 40.987741], [2.864856, 2.8215, 25.028075], [2.864856, 2.8215, 33.007908], [2.864856, 2.8215, 40.987741], [2.8215, 2.8215, -0.0], [0.043356, -0.0, 29.017992], [0.043356, -0.0, 36.997825], [0.043356, -0.0, 44.977658], [2.864856, 2.8215, 29.017992], [2.864856, 2.8215, 36.997825], [2.864856, 2.8215, 44.977658], [2.865015, 5.642783, 27.023033], [2.865015, 5.642783, 35.002866], [2.865016, 5.642783, 42.982699], [0.043197, 2.821283, 27.023033], [0.043197, 2.821283, 35.002866], [0.043197, 2.821283, 42.982699], [2.864697, 0.000217, 23.033117], [2.864697, 0.000217, 31.01295], [2.864697, 0.000217, 38.992783], [2.864698, 0.000217, 46.972616], [0.043515, 2.821717, 31.01295], [0.043515, 2.821717, 38.992783], [0.043515, 2.821717, 46.972616]]}, "structure_after_relaxing_A": {"symbols": ["O", "O", "O", "O", "O", "O", "O", "O", "O", "O", "O", "O", "O", "O", "O", "O", "O", "O", "O", "O", "O", "O", "O", "O", "O", "O", "O", "O", "O", "O", "O", "O", "O", "Sc", "Sc", "Sc", "Lu", "Lu", "Lu", "Lu", "Lu", "Sc", "Sc", "Sc", "Bi", "Bi", "Bi", "Bi", "Bi", "Bi", "Bi", "Bi", "Bi", "Bi", "Bi", "O", "O", "O", "O", "O", "O", "O", "O", "O", "O", "O", "O", "O", "O", "O", "O", "O", "O", "O", "O", "O", "O", "O", "O", "O", "O", "O", "O", "O", "O", "O", "O", "O", "O", "O", "O", "O", "O", "O", "Ta", "Ta", "Ta", "Ta", "Ta", "Ta", "Ta", "Ta", "Ta", "Ta", "Ta", "Ta", "Ta", "K", "K", "K", "K", "K", "K", "K", "K", "K", "K", "K", "K", "K"], "cell": [[5.643, 0.0, 0.0], [0.0, 5.643, 0.0], [0.043356, 0.0, 48.967574]], "positions": [[1.286899, 1.679193, 48.925158], [0.987071, 1.75436, 7.886964], [1.035682, 1.762825, 16.247334], [3.916153, 1.026316, 8.913586], [4.076651, 1.136458, 17.350806], [1.810913, 4.482661, 48.961477], [1.758379, 4.616684, 7.837772], [1.809391, 4.649199, 16.218745], [4.687461, 3.88864, 8.864393], [4.766052, 3.880922, 17.160913], [0.59072, 0.145256, 2.112438], [0.708968, 0.180296, 10.427182], [0.673339, 0.31911, 18.761195], [2.331298, 3.030345, 2.111547], [2.151947, 3.001796, 10.512015], [2.177106, 2.87821, 18.816619], [1.143217, 1.787084, 4.74767], [1.102536, 1.795184, 13.101425], [0.95366, 1.901972, 21.374894], [3.976849, 1.196086, 3.574367], [3.816454, 1.06714, 12.074804], [3.825716, 1.114047, 20.410332], [1.955214, 4.640799, 4.555776], [1.873844, 4.57586, 13.052233], [1.872075, 4.641663, 20.878093], [4.602256, 3.84834, 3.700742], [4.587762, 3.847816, 12.025612], [4.569515, 3.809772, 20.963687], [4.959307, 5.470383, 6.340944], [4.98133, 5.462704, 14.699855], [3.538638, 2.620767, 6.247982], [3.538351, 2.641204, 14.615022], [3.117558, 2.787227, 23.093885], [0.037901, -0.038452, 0.045795], [0.015766, 0.0, 8.375679], [0.01377, 0.005789, 16.699836], [2.837266, 2.8215, 8.375679], [2.882115, 2.840203, 16.740906], [-0.003932, -0.004528, 4.21359], [0.023649, 0.0, 12.563518], [0.036348, 0.040322, 20.915601], [2.874403, 2.805218, 4.176445], [2.845149, 2.8215, 12.563518], [2.687363, 2.802954, 20.893169], [2.749034, 5.322751, 2.065985], [2.904157, 5.434786, 10.492179], [2.799032, 5.442354, 18.968659], [5.450843, 2.558678, 2.077154], [5.599758, 2.613286, 10.447018], [5.588459, 2.521629, 18.749883], [2.763916, 0.207039, 6.264113], [2.786141, 0.208214, 14.634857], [0.07595, 3.011822, 6.294863], [0.09054, 3.029714, 14.680019], [-0.251717, 3.068213, 22.821504], [1.448895, 1.371025, 24.986812], [1.453898, 1.410984, 33.007386], [1.460246, 1.417117, 40.981871], [4.280739, 1.362519, 25.090967], [4.275398, 1.410516, 33.00843], [4.274812, 1.417208, 40.993594], [4.025622, 1.313024, 0.457941], [1.459517, 4.184007, 25.030331], [1.454314, 4.232484, 33.007386], [1.460819, 4.231339, 40.982491], [4.277602, 4.179749, 25.156783], [4.275814, 4.232016, 33.00843], [4.274355, 4.231146, 40.99396], [4.424119, 3.976222, 0.481742], [0.08423, 5.613886, 27.054239], [0.044147, 5.642948, 35.002866], [0.06671, 5.646927, 42.971341], [2.836261, 2.762298, 27.04989], [2.864065, 2.821448, 35.002866], [2.849758, 2.823883, 42.993638], [1.451818, 1.388558, 29.052629], [1.453898, 1.410984, 36.998347], [1.470096, 1.422189, 45.022227], [4.276778, 1.386846, 29.030036], [4.275398, 1.410516, 36.997303], [4.283361, 1.42725, 44.95341], [1.454823, 4.208968, 29.043122], [1.454314, 4.232484, 36.998347], [1.470119, 4.229967, 45.016629], [4.27346, 4.211103, 29.020249], [4.275814, 4.232016, 36.997303], [4.274565, 4.235098, 44.944605], [-0.069616, -0.248156, 23.119071], [0.038365, -0.016306, 31.021099], [0.042566, 5.2e-05, 38.992783], [-0.041869, -0.016737, 46.940485], [2.871175, 2.809767, 31.02001], [2.865648, 2.821552, 38.992783], [2.996236, 2.825118, 47.036927], [-0.002667, 0.038905, 25.078968], [0.043356, 0.0, 33.007908], [0.047415, 0.003456, 41.015123], [2.817459, 2.851682, 25.059656], [2.864856, 2.8215, 33.007908], [2.866371, 2.824849, 40.970113], [2.744312, 2.796172, -0.008227], [0.040076, -0.008546, 29.044065], [0.043356, 0.0, 36.997825], [0.048305, 0.025447, 45.037668], [2.857226, 2.810864, 29.03635], [2.864856, 2.8215, 36.997825], [2.882931, 2.847925, 44.94065], [2.853655, 5.629296, 27.060059], [2.865015, 5.642783, 35.002866], [2.86925, 5.65299, 42.983336], [0.030377, 2.812488, 27.061734], [0.043197, 2.821283, 35.002866], [0.052037, 2.830044, 42.983437], [2.800496, 0.057156, 23.016329], [2.86481, -0.009361, 31.026885], [2.864697, 0.000217, 38.992783], [2.875386, 0.038331, 46.944024], [0.041581, 2.812957, 31.026776], [0.043515, 2.821717, 38.992783], [0.039879, 2.851353, 46.954488]]}}, "run_times": ["r²SCAN relaxation of a strained layer in the DFT code, 4 runs (20 atoms): 20 to 82 s each on 16 vCPUs (AMD EPYC, Intel Xeon).", "r²SCAN bands and permittivity of a strained layer in the DFT code, 2 runs (20 atoms): 50 to 103 s each on 16 vCPUs (AMD EPYC).", "r²SCAN, HSE06, dielectric-dependent hybrid and spin–orbit levels of a strained layer in the DFT code, 2 runs (20 atoms): 105 to 197 s each on 16 vCPUs (AMD EPYC).", "r²SCAN relaxation of the superlattice (120 atoms): 331 s on 16 vCPUs (AMD EPYC)."]}